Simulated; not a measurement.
{"compound": "Ru2(C5H4Me)2(CO)4", "formula": "C16H14O4Ru2", "g_per_mol": 472.4, "ligands_with_charges_guessed_from_their_bond_lengths": {"C5H4Me": "Cc1cc[cH-]c1, bound by 5 C", "CO": "[C-]#[O+], bound 2 by 1 C, 2 by 1 C to 2 metal atoms"}, "crystal": "The start is a measured structure (at 298 K, Duraczyńska and Nelson, 2003, doi:10.1039/b210492j; COD 7012388). As it's used here, it's in P2_1/c and is made of molecules, with 2 C16H14O4Ru2 in a primitive cell.", "method": "Plane-wave PAW DFT in VASP 6.6.1, at 520 eV, without spin–orbit coupling. rev-vdW-DF2 relaxed the crystal, with its cell and in its starting symmetry unless a mode at Γ proved clearly unstable, and the free molecule. r²SCAN-D4, r²SCAN+rVV10 and, in all but the dearest crystals, PBE0-D4 are single points on those structures. The compound is taken to stay this crystal and to evaporate whole: melting, other crystal forms, the loss of a ligand and decomposition weren't calculated, so a value doesn't show that it can be sublimed. Each molecule is in a cube that keeps it over 9 Å from its images, with a dipole correction. The crystal's k-mesh is 2×2×2 for its energies, in a primitive cell of 7.9×8.2×11.9 Å. PBE0's exact exchange is cut off at 7 Å in both phases. No other size of molecule was tried in the vapour. Its vibrations weren't calculated, so it has no vapour pressure, and the crystal's stability is untested.", "known_errors": ["In a check against measurements, rev-vdW-DF2 met our marks for enthalpies and temperatures, but missed our mark for changes between like compounds. They're mostly halides, carbonyls, cyclopentadienyls and β-diketonates, with no amide or alkoxide. Some vibrations, single points and gases' shapes were redone after its first scores.", "On 69 measured crystals the enthalpy's mean error was 13% in rev-vdW-DF2, 13% in r²SCAN-D4, 19% in r²SCAN+rVV10 and 11% in PBE0-D4, with biases of +8%, +3%, +17% and +3%. Part of that is the measurements', as two of one compound differ by 13% on average, in the 39 that have several. In rev-vdW-DF2 the change between 92 like pairs was off by 14 kJ/mol (81% of its mean size), with the right sign in 40 of the 53 changes of 10 kJ/mol or more.", "On 29, the kelvins at which a measured pressure is reached were off by 8%, 12%, 8% and 12%, in that order of methods, and the pressures by a mean 1.0, 1.6, 1.0 and 1.7 powers of ten. For the 16 metal-organics, hypothetical packings included, log10 of the calculated pressure over the measured one averaged +1.2, +1.9, +0.1 and +2.4, and 9 M(acac)3's entropies of sublimation were 12 to 20% too high, which r²SCAN+rVV10's high enthalpies offset.", "Hypothetical packings were off by 24% in 25 enthalpies and 15% in 6 temperatures, in rev-vdW-DF2. The worst temperature, ZrBr4's, was off by -44%.", "A second DFT program, our DFT code, repeated 44 early crystals' static energies on the same structures. It differed by a mean 1.5% in r²SCAN+rVV10, but was always lower in rev-vdW-DF2: by 4 to 7% for compounds with carbon, and by up to 18% for halides.", "In small crystals, 680 eV (six tested) or finer grids (five) moved the static energies by 0.6% at most. Another 3 Å on the least vacuum and the mesh's least repeat (eleven) moved them by up to 0.3%, or 2% in SbI3. A larger cell for the vibrations moved six crystals' entropies by up to 1.6%, and their lowest optical modes by up to 7%, but in 39 whose first cell had forces of over 0.04 eV/Å it moved the entropy by up to 6%, and in 17 of those a low mode by 10 to 58%. ", "For a random 30 early molecules of over 35 atoms, a longer search of the gas's shapes, from another seed, gained at most 0.6 kJ/mol (0.3% of the static energy). "], "spin": {"net_unpaired_electrons": "0", "about": "No other spin of the crystal's own molecule was calculated. The monomer's spin was chosen separately."}, "sublimation": [{"change": "Ru2(C5H4Me)2(CO)4, crystal → Ru2(C5H4Me)2(CO)4, gas", "static_energy_kJ_per_mol": {"rev-vdW-DF2": 133.5, "r²SCAN-D4": 122.4, "r²SCAN+rVV10": 141.1, "PBE0-D4": 121.7, "range": "19.4 kJ/mol, 15% of their mean size"}, "enthalpy_at_298_K_kJ_per_mol_guessed_as_2RT_less": {"rev-vdW-DF2": 128.5, "r²SCAN-D4": 117.5, "r²SCAN+rVV10": 136.1, "PBE0-D4": 116.8, "range": "19.3 kJ/mol, 15% of their mean size"}}, {"change": "1/2 Ru2(C5H4Me)2(CO)4, crystal → RuC8H7O2 (the monomer), gas", "static_energy_kJ_per_mol": {"rev-vdW-DF2": 197.6, "r²SCAN-D4": 183.5, "r²SCAN+rVV10": 197.3, "PBE0-D4": 174.7, "range": "22.9 kJ/mol, 12% of their mean size"}, "enthalpy_at_298_K_kJ_per_mol_guessed_as_2RT_less": {"rev-vdW-DF2": 192.6, "r²SCAN-D4": 178.5, "r²SCAN+rVV10": 192.3, "PBE0-D4": 169.8, "range": "22.8 kJ/mol, 12% of their mean size"}}], "parts_of_the_first_static_energy_kJ_per_mol": {"parting_the_rigid_molecules_in_rev-vdW-DF2": 139.4, "their_relaxing_in_the_gas_in_rev-vdW-DF2": -5.9, "the_D4_term_of_r²SCAN-D4": 71.5, "the_D4_term_of_PBE0-D4": 115.2}, "in_rev-vdW-DF2": {"mean_bonds_Å": {"measured": {"Ru–C": 2.163, "Ru to Ru (bridged, and perhaps no bond)": 2.744}, "relaxed_crystal": {"Ru–C": 2.171, "Ru to Ru (bridged, and perhaps no bond)": 2.74}, "gas": {"Ru–C": 2.172, "Ru to Ru (bridged, and perhaps no bond)": 2.736}}, "crystal": {"density_g_per_cm3": 2.068, "short_contacts_between_molecules_Å": {"C···H": 2.58, "O···H": 2.36, "C···C": 3.47}, "space_group": "P2_1/c", "hall_symbol": "-P 2ybc", "cell_Å_and_degrees": [7.9, 11.897, 8.188, 90.0, 99.627, 90.0], "fractional_sites": "Ru 0.6360 0.0108 0.1269; O 0.6910 0.2586 0.0742; O 0.2816 0.0502 0.2111; C 0.6650 0.1624 0.0911; C 0.3766 0.0274 0.1164; C 0.9496 0.8149 0.0848; C 0.7654 0.9949 0.3925; C 0.6410 0.9079 0.3649; C 0.8912 0.9735 0.2865; C 0.6865 0.8343 0.2404; C 0.8457 0.8723 0.1964; H 0.8695 0.7626 0.9917; H 0.0459 0.7599 0.1587; H 0.0196 0.8762 0.0206; H 0.7681 0.0641 0.4796; H 0.5281 0.8999 0.4239; H 0.0058 0.0231 0.2802; H 0.6178 0.7584 0.1930"}, "gas": {"Ru2(C5H4Me)2(CO)4": {"search": "The learned potential OrbMol-v2 relaxed 56 shaken starts, with any groups turned, and no other isomer tried. DFT relaxed the shape that it has in the crystal's start, and the potential's lowest. The first ended lower, by 0.4 kJ/mol. One ring was then turned halfway to its next atom and it was relaxed again, which gained under 0.3 kJ/mol, if anything.", "ligand_atoms_at_bonding_distance": "Ru has 8 C (×2)", "dipole_D": 0.0, "structure_Å": "Ru 0.775 -1.106 0.222; Ru -0.775 1.106 -0.222; O 2.712 0.422 1.971; O -2.712 -0.422 -1.971; O -1.506 -0.616 2.154; O 1.506 0.616 -2.154; C 1.957 -0.160 1.291; C -1.957 0.160 -1.291; C -0.834 -0.345 1.207; C 0.834 0.345 -1.207; C 0.419 -2.427 -2.953; C -0.419 2.427 2.953; C 1.611 -3.145 0.558; C 0.199 -3.255 0.729; C -1.611 3.145 -0.558; C -0.199 3.255 -0.729; C 1.873 -2.812 -0.820; C -0.407 -2.943 -0.528; C -1.873 2.812 0.820; C 0.407 2.943 0.528; C 0.623 -2.698 -1.496; C -0.623 2.698 1.496; H -0.558 -1.961 -3.140; H 0.452 -3.374 -3.517; H 1.202 -1.766 -3.350; H 0.558 1.961 3.140; H -0.452 3.374 3.517; H -1.202 1.766 3.350; H 2.364 -3.321 1.324; H -0.322 -3.481 1.655; H -2.364 3.321 -1.324; H 0.322 3.481 -1.655; H 2.854 -2.678 -1.271; H -1.477 -2.914 -0.731; H -2.854 2.678 1.271; H 1.477 2.914 0.731"}, "RuC8H7O2 (the monomer)": {"search": "The learned potential OrbMol-v2 relaxed 72 shaken starts, with its groups turned and its ligands swung about the metal. DFT relaxed the shape that it has in the crystal's start, and the potential's lowest. They ended within 0.3 kJ/mol. One ring was then turned halfway to its next atom and it was relaxed again, which gained under 0.3 kJ/mol, if anything.", "net_unpaired_electrons": 1, "ligand_atoms_at_bonding_distance": "Ru has 7 C", "dipole_D_in_r²SCAN": 4.24, "structure_Å": "Ru -0.138 -0.391 0.074; O -1.704 0.704 2.434; O 1.753 -1.964 1.859; C -1.121 0.227 1.540; C 0.990 -1.392 1.185; C 0.010 2.932 -0.431; C 1.002 -0.415 -1.880; C -0.385 -0.379 -2.208; C 1.319 0.791 -1.161; C -0.935 0.821 -1.663; C 0.124 1.566 -1.029; H 0.160 3.700 -1.208; H 0.768 3.090 0.349; H -0.981 3.095 0.014; H 1.702 -1.203 -2.146; H -0.936 -1.152 -2.739; H 2.300 1.078 -0.792; H -1.970 1.146 -1.746"}}}, "run_times": ["r²SCAN single point on a molecule, to choose its spin, in VASP, 3 runs (18 to 36 atoms): 65 to 88 s each on 16 vCPUs (AMD EPYC, Intel Xeon).", "rev-vdW-DF2 relaxation of a crystal and its cell in VASP (72 atoms): 967 s on 16 vCPUs (AMD EPYC).", "single points on a crystal, up to r²SCAN+rVV10, in VASP (72 atoms): 292 s on 16 vCPUs (AMD EPYC).", "single points on a crystal, up to PBE0, in VASP (72 atoms): 2,115 s on 16 vCPUs (AMD EPYC).", "rev-vdW-DF2 single point on a molecule in its crystal's shape, in VASP (36 atoms): 127 s on 16 vCPUs (AMD EPYC).", "a search of a molecule's shapes, with the learned potential OrbMol-v2, 3 runs (18 to 36 atoms): 29 to 217 s each on 8 vCPUs (AMD EPYC, Intel Xeon).", "rev-vdW-DF2 relaxation of a molecule in VASP, 6 runs (18 to 36 atoms): 962 to 4,018 s each on 16 vCPUs (AMD EPYC, Intel Xeon).", "single points on a molecule, up to r²SCAN+rVV10, in VASP, 2 runs (18 to 36 atoms): 356 to 974 s each on 16 vCPUs (AMD EPYC, Intel Xeon).", "single points on a molecule, up to PBE0, in VASP, 2 runs (18 to 36 atoms): 467 to 1,526 s each on 16 vCPUs (AMD EPYC, Intel Xeon)."]}